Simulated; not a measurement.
{"material": "amorphous Si₇₁K₂₉ oxide", "nominal_atomic_percent": {"K": 11.31, "O": 61.01, "Si": 27.68}, "how_its_cells_were_made": "The learned potential PET-MAD-S 1.6 cooled 6 melts of about 100 atoms (starting temperature 3500 to 4400 K) at 77 to 96 K/ps, with its pressure corrected to DFT's, to 45% of their starting temperature, and then to 300 K in a few ps. VASP, in r²SCAN+rVV10 without spin, then relaxed each glass's atoms and volume at 0 K. Springs kept the hot anions from pairing. So fast a quench leaves more disorder than a real glass has, and the composition may really crystallise or unmix.", "cell": "Number 3 of 6. One cell's values scatter about the glass's.", "atoms_in_the_cell": {"K": 12, "O": 62, "Si": 28}, "structure": {"method": "A learned potential's quench, last relaxed in r²SCAN+rVV10 by our DFT code.", "cubic_cell_side_angstrom": 11.84, "positions_angstrom": {"K": [[0.63, 6.62, 11.69], [9.95, 5.35, 7.69], [8.27, 1.57, 10.35], [3.63, 0.89, 9.3], [8.16, 7.67, 4.91], [2.32, 3.0, 1.24], [1.99, 3.84, 7.94], [9.69, 9.83, 0.0], [3.38, 9.7, 1.99], [3.89, 1.65, 4.5], [11.58, 10.99, 2.98], [6.83, 0.01, 1.88]], "O": [[5.43, 4.68, 1.62], [5.29, 9.63, 10.03], [9.72, 11.28, 8.82], [5.68, 5.7, 10.18], [3.12, 9.94, 8.51], [10.04, 7.32, 0.72], [4.82, 11.18, 3.5], [7.87, 9.5, 9.09], [5.96, 4.24, 6.63], [9.88, 9.19, 2.77], [0.17, 1.51, 0.35], [7.24, 3.22, 8.78], [11.78, 6.67, 9.17], [1.8, 2.41, 10.29], [8.42, 5.07, 0.59], [2.03, 10.62, 6.18], [8.78, 10.04, 6.63], [3.69, 7.59, 9.64], [7.65, 0.58, 6.51], [10.3, 8.72, 8.36], [5.49, 6.75, 6.29], [1.26, 11.63, 10.56], [5.49, 8.98, 4.98], [0.32, 0.7, 5.4], [5.43, 1.82, 7.31], [2.36, 3.53, 3.73], [5.81, 5.18, 4.21], [11.54, 7.03, 2.95], [11.35, 4.5, 3.32], [6.23, 11.46, 8.51], [10.94, 1.94, 2.59], [1.31, 5.86, 4.65], [1.0, 8.6, 7.6], [0.71, 9.92, 0.79], [5.81, 8.94, 7.57], [5.78, 7.14, 2.48], [3.46, 5.22, 10.84], [3.52, 5.87, 3.14], [9.58, 0.33, 0.86], [5.15, 3.17, 11.35], [7.37, 7.45, 0.4], [2.36, 1.35, 7.02], [8.81, 6.73, 2.65], [0.34, 11.56, 7.83], [10.36, 1.46, 7.21], [5.29, 11.36, 6.07], [9.69, 0.11, 4.98], [7.2, 2.78, 1.01], [4.7, 7.43, 0.19], [3.4, 8.37, 6.47], [4.78, 2.04, 1.89], [11.19, 1.39, 9.71], [2.83, 9.66, 11.09], [7.33, 10.74, 4.51], [3.58, 4.99, 5.63], [10.51, 6.16, 5.3], [10.32, 2.7, 4.98], [4.57, 3.67, 8.83], [9.78, 2.92, 0.44], [8.93, 3.59, 2.84], [5.93, 9.55, 1.25], [0.39, 9.16, 10.11]], "Si": [[5.98, 8.02, 1.09], [4.77, 4.31, 10.3], [1.37, 0.23, 6.62], [5.17, 5.27, 5.7], [10.53, 1.56, 1.03], [11.58, 5.91, 4.18], [0.72, 1.34, 10.67], [8.37, 11.27, 5.62], [9.21, 9.86, 8.21], [3.72, 9.21, 9.84], [10.9, 0.5, 8.41], [5.66, 10.58, 4.65], [1.22, 10.11, 11.17], [10.18, 7.72, 2.4], [4.4, 6.59, 10.71], [10.66, 1.27, 5.62], [5.58, 3.12, 1.11], [8.57, 3.61, 1.25], [10.41, 3.23, 3.44], [5.0, 8.27, 6.34], [2.33, 9.38, 7.18], [8.57, 6.6, 1.03], [6.15, 0.42, 7.09], [5.94, 3.27, 7.93], [6.31, 9.85, 8.8], [11.83, 8.2, 8.82], [2.62, 4.97, 4.24], [5.11, 5.71, 2.83]]}}, "density": {"method": "The volume that VASP's r²SCAN+rVV10 gave after the learned potential's quench.", "known_error": "It was 4% from the measured density (root mean square) in 45 oxide glasses and dense films.", "g_per_cm3": 2.25}, "thermal_conductivity": {"method": "Calculated by the harmonic theory of Allen and Feldman, in r²SCAN+rVV10 without spin, by our plane-wave PAW DFT code. That relaxed the cell's atoms again at its volume, to 0.003 eV/Å, and found its force constants by perturbation theory, at 500 eV and Γ. They were interpolated to 4×4×4 wavevectors, with the long-ranged forces of the Born charges. A mode's diffusivity sums its couplings to the others by the heat flux, and we gave that sum's delta function a Gaussian's standard deviation of 1.3 meV, which is four spacings of the lower half of the modes. The modes have Bose–Einstein statistics, and the structure is frozen at every temperature. Anharmonicity, the long free paths of sound waves, any electrons' heat and a film's interfaces are left out.", "known_error": "It usually reads low, and it failed its check on films. For about 55 bulk oxide glasses at room temperature, it gave a median 0.8 of the measured value, and 0.65 to 1.1 for eight in ten. About a quarter of those were measured as diffusivities, which we multiplied by our own heat capacities. For 19 oxide and nitride films the median was 0.8 too, but that range was 0.5 to 1.6, and it predicted the changes between one laboratory's films no better than assuming none. In–Zn and In–Ga–Zn oxides read 0.45 to 0.75, and no oxide of Hf or Zr could be checked. Other temperatures are nearly unchecked, and the cold values can be much lower still, as Si₃N₄'s was at 100 K.", "cautions": ["Some of these results are doubtful; see the notes after them."], "at_300_k_w_per_m_k": 0.613, "along_x_y_and_z_at_300_k_w_per_m_k": [0.683, 0.607, 0.549], "by_temperature_w_per_m_k": {"100 K": 0.352, "150 K": 0.452, "200 K": 0.521, "250 K": 0.573, "300 K": 0.613, "400 K": 0.67, "500 K": 0.708, "600 K": 0.733}, "notes_on_the_results": {"cautions": ["In this cell, some interpolated modes away from Γ are imaginary, and are left out."]}}, "dielectric_response": {"method": "Perturbation theory in r²SCAN+rVV10 by our DFT code, on a shifted 2×2×2 mesh, with the ions' part from the harmonic modes at Γ. One soft mode can dominate that part in a cell.", "known_error": "These weren't themselves checked against measurements. In 356 oxide cells both constants were a median 2% above those of a method in VASP, whose static constant erred by about 25% against measured oxides. That one was 1.6 to 1.8 times too high for five of nine films with much La or Zr, and only 0.4 to 0.6 of the four highest measured constants, those of Nb₂O₅, SrTa₂O₆, LaLuO₃ and a bismuth borate.", "electronic_dielectric_constant": 2.16, "static_dielectric_constant": 5.97, "mean_born_charges_e": {"K": 1.17, "O": -1.57, "Si": 2.98}}, "run_times": ["r²SCAN+rVV10 relaxation, perturbation theory with a field and Allen–Feldman sums in our DFT code (102 atoms): 516 s on 16 vCPUs (AMD EPYC)."]}